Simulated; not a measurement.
{"formula": "Ca2Ru2SnSi", "space_group": "P4mm", "property": "Mössbauer parameters", "of": {"nucleus": "119Sn"}, "method": {"name": "r²SCAN", "program": "dft", "known_error": "In our tests its isomer shifts missed 27 measured ones by 0.12 mm/s on average, and its splittings were typically a quarter off, and too large for tin(II)."}, "notes": ["The parameters are for atoms at rest. Velocities are for the γ ray of 23.87 keV. The splitting has the sign of eQVzz, for the excited level's tabulated quadrupole moment Q of −132 mb (Stone, IAEA, INDC(NDS)-0833, 2021).", "The isomer shift is against CaSnO₃ or SnO₂, from the density at the nucleus by a straight line that is fitted to the measured shifts of 27 sites. How well it ranks similar crystals hasn't been tested.", "Spin–orbit coupling is left out, which can move the gradients at and beside Sn. In our tests it moved some heavy elements' by next to nothing, and Bi's in Bi₂Se₃ by over half."], "structure": {"cell": {"a": 4.389, "c": 6.844}, "sites": [["Ca", "1a", 0, 0, 0], ["Ca", "1b", 0.5, 0.5, 0.3836], ["Ru", "2c", 0.5, 0, 0.7084], ["Sn", "1a", 0, 0, 0.4899], ["Si", "1b", 0.5, 0.5, 0.8489]], "relaxed_in": "r²SCAN", "starting_structure": "a calculated one from the Open Quantum Materials Database"}, "values": {"sites": {"Sn": {"isomer_shift_mm_per_s": 1.67, "quadrupole_splitting_mm_per_s": 0.35, "Vzz_1e21_V_per_m2": -4.27, "asymmetry": 0, "Vzz_axis": "along c"}}}, "ground_state": {"method": "r²SCAN", "program": "dft", "energy_above_hull_meV_per_atom": 70, "magnetic_order": "none"}, "notes_on_the_results": {"notes": ["By Löwdin's projections, Sn's valence shell holds 1.34 s and 3.06 p electrons, of which the p orbital along the axis of Vzz holds 1.12 electrons, and the two across it 0.97 each on average. These counts move charge from anions to cations, so they compare only between sites with like neighbours, and to about 0.03 electron. In our tests an imbalance of under 0.2 electron followed the gradient poorly. In a few test crystals an s electron was worth about +3.6 mm/s of shift, and a p electron −0.4."]}, "run_times": {"this_property": ["r²SCAN single point with electric field gradients (6 atoms, 3,042 k-points): 19 s on 16 vCPUs (AMD EPYC).", "r²SCAN single point with electric field gradients (6 atoms, 1,400 k-points): 30 s on 4 vCPUs (AMD EPYC).", "r²SCAN single point (6 atoms, 640 k-points): 24 s on 4 vCPUs (AMD EPYC).", "Together these used 8.7 vCPU-minutes."]}}